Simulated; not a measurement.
{"material": "amorphous W₇₈Al₂₂", "family": "amorphous metals", "design": {"base": "W", "second": "Al", "second_percent": 22, "third": null, "third_percent": 0, "fourth": null, "fourth_percent": 0}, "nominal_atomic_percent": {"Al": 22.0, "W": 78.0}, "method": "One cell of this glass, which learned potentials quenched from the melt and DFT then relaxed. One cell's values scatter about the glass's. So fast a quench leaves more disorder than a real glass has, and the composition may really crystallise or unmix. VASP then calculated the cells in r²SCAN at one k-point, without spin. A cell counts as relaxed if no force is over 0.15 eV/Å. For the moduli, our DFT code relaxed the atoms of this cell further, to a tolerance of 0.01 eV/Å, in r²SCAN at one k-point, at VASP's volume and with spin treated as in VASP. No atom moved by more than 0.02 Å. Our DFT code then relaxed the atoms again under each of six strains, at ±1%. A cell gives no moduli if an atom then moves by over 0.15 Å. One k-point is coarse for a metal, so a finer mesh could move the moduli either way. The moduli are Voigt's averages, an upper bound. Neighbours are counted within the mean of their solid-angle shells, and their means are over the atoms. The mean bond length averages each kind of bond's median. The formation energy is from the elements' crystals and molecules, whose runs had their own cutoff and k-meshes, with no correction.", "check_against_measurements": {"summary": "Against measurements on amorphous metals, this method's mean error, and its root-mean-square error in a change, were: density 3% high and 9% (31 cases); Young's modulus 9% low and 17% (58 cases, and 2 with no value). Over amorphous materials of all sorts, they were 1% high and 2% for 50 bond lengths, and 1% high and 13% for 53 coordination numbers. No formation energy or thermal conductivity was compared. Magnetisations were compared almost only for alloys rich in Fe, Co and Ni. The spins start parallel, so a dilute alloy can keep a moment here and really be no ferromagnet, as Co₄₅Y₅₅ did, with 0.12 T. Moduli for which DFT relaxed the atoms under strain, as here, weren't compared with measurements. In those that were, a learned potential proposed how the atoms shift, which relaxes them less fully, and so gives stiffer values. So this record's method is probably further below measured moduli, on average, than that comparison shows.", "properties": {"density": {"bar": "missed, with an error in a change of 9%, against a bar of 5.5% and 80% for predicting no change", "least_change_taken_as_resolved": "10%"}, "Young's modulus": {"bar": "unchecked", "least_change_taken_as_resolved": "22%"}}}, "atoms_in_the_cell": {"Al": 22, "W": 78}, "density_g_per_cm3": 15.415, "youngs_modulus_gpa": 192.954, "mean_coordination": 12.62, "mean_bond_length_angstrom": 2.856, "formation_energy_ev_per_atom": 0.282, "bulk_modulus_gpa": 235.137, "shear_modulus_gpa": 70.771, "failures": [], "structure_from_the_learned_potential": {"cubic_cell_side_angstrom": 11.73, "positions_angstrom": {"Al": [[7.446, 0.59, 10.0], [4.221, 5.382, 2.32], [7.858, 3.702, 8.288], [7.081, 10.613, 7.816], [11.007, 10.342, 10.003], [7.259, 1.146, 4.616], [10.707, 3.14, 0.066], [9.62, 5.782, 6.857], [5.947, 10.516, 4.317], [9.284, 7.248, 2.111], [8.131, 8.216, 7.46], [2.231, 6.679, 0.973], [5.901, 8.308, 9.535], [4.856, 3.821, 7.204], [4.716, 0.435, 0.033], [11.068, 11.008, 5.634], [11.03, 6.618, 3.876], [2.51, 9.143, 2.069], [5.029, 0.947, 2.991], [9.352, 2.846, 4.844], [1.884, 7.076, 8.306], [6.142, 4.428, 0.551]], "W": [[9.36, 9.689, 0.812], [1.982, 11.428, 6.181], [9.807, 0.523, 3.609], [3.478, 7.049, 10.267], [10.755, 3.873, 2.837], [10.571, 3.005, 7.319], [7.664, 11.374, 2.376], [0.696, 9.498, 7.613], [8.516, 9.279, 9.912], [10.302, 7.534, 11.241], [4.499, 6.586, 7.733], [8.782, 5.036, 0.783], [10.206, 8.527, 5.908], [9.926, 1.664, 9.471], [10.865, 7.572, 8.693], [11.702, 1.532, 2.014], [8.71, 2.505, 2.054], [6.598, 10.165, 11.572], [8.11, 3.108, 10.89], [3.624, 4.684, 11.436], [3.752, 9.681, 11.158], [8.237, 6.341, 9.357], [5.232, 5.891, 4.947], [0.863, 8.955, 4.581], [3.398, 1.49, 8.119], [7.903, 7.613, 4.726], [4.595, 10.86, 6.823], [9.716, 10.389, 7.804], [4.969, 11.471, 9.358], [8.319, 10.321, 5.339], [2.536, 0.185, 1.333], [1.936, 2.79, 6.424], [7.012, 3.49, 5.758], [6.77, 6.269, 2.477], [1.196, 8.457, 10.503], [2.44, 1.531, 3.707], [3.44, 9.168, 8.433], [0.464, 6.967, 6.199], [1.651, 4.088, 3.365], [3.04, 8.241, 5.98], [3.384, 10.675, 4.108], [7.195, 8.869, 2.369], [9.43, 0.532, 0.158], [0.1, 8.199, 1.894], [8.476, 5.168, 4.178], [2.273, 6.695, 3.794], [7.558, 7.415, 0.002], [4.496, 1.399, 5.619], [5.447, 2.753, 10.037], [9.996, 9.503, 3.398], [2.954, 1.906, 10.624], [0.291, 10.468, 0.69], [6.304, 1.478, 7.598], [5.784, 5.448, 9.83], [0.178, 0.625, 7.914], [0.026, 1.742, 4.973], [0.426, 5.003, 7.854], [6.424, 3.614, 3.091], [9.025, 0.954, 6.665], [6.922, 5.938, 6.974], [0.735, 11.098, 3.312], [11.577, 4.45, 5.322], [5.049, 7.525, 0.612], [4.884, 10.249, 1.887], [10.172, 4.714, 9.701], [4.127, 2.746, 1.397], [2.65, 5.378, 6.169], [2.998, 4.471, 8.871], [0.936, 5.603, 10.483], [11.424, 5.674, 1.049], [1.585, 3.294, 0.834], [1.976, 11.118, 9.633], [0.417, 0.956, 11.075], [5.684, 8.565, 6.091], [6.725, 1.597, 0.863], [4.068, 3.601, 4.364], [4.796, 8.038, 3.514], [0.829, 2.922, 9.41]]}}, "structure_relaxed_by_dft": {"cubic_cell_side_angstrom": 11.717, "positions_angstrom": {"Al": [[7.512, 0.535, 9.937], [4.143, 5.442, 2.4], [7.823, 3.606, 8.338], [7.07, 10.566, 7.864], [11.052, 10.407, 9.994], [7.213, 1.124, 4.627], [10.684, 3.15, 0.059], [9.63, 5.844, 6.719], [5.941, 10.472, 4.328], [9.275, 7.225, 2.079], [8.142, 8.201, 7.495], [2.239, 6.713, 0.904], [5.929, 8.274, 9.511], [4.847, 3.797, 7.14], [4.68, 0.496, 0.058], [11.034, 11.021, 5.679], [10.743, 6.72, 4.022], [2.516, 9.097, 2.075], [5.045, 0.929, 2.969], [9.333, 2.821, 4.804], [1.905, 7.067, 8.246], [6.151, 4.397, 0.565]], "W": [[9.366, 9.665, 0.841], [1.963, 11.46, 6.147], [9.77, 0.493, 3.642], [3.495, 7.036, 10.236], [10.755, 3.897, 2.786], [10.547, 3.049, 7.281], [7.606, 11.38, 2.326], [0.757, 9.516, 7.669], [8.565, 9.252, 9.976], [10.284, 7.484, 11.232], [4.503, 6.571, 7.694], [8.8, 5.034, 0.795], [10.205, 8.572, 5.974], [9.932, 1.686, 9.431], [10.777, 7.572, 8.653], [11.691, 1.551, 2.007], [8.751, 2.475, 2.026], [6.605, 10.129, 11.564], [8.112, 3.075, 10.919], [3.664, 4.666, 11.413], [3.793, 9.701, 11.147], [8.252, 6.309, 9.355], [5.321, 5.84, 4.96], [0.867, 8.995, 4.611], [3.415, 1.493, 8.095], [7.953, 7.617, 4.693], [4.557, 10.831, 6.838], [9.726, 10.412, 7.859], [4.999, 11.452, 9.385], [8.279, 10.31, 5.419], [2.557, 0.116, 1.355], [1.952, 2.835, 6.38], [7.029, 3.471, 5.799], [6.751, 6.267, 2.471], [1.191, 8.442, 10.464], [2.4, 1.463, 3.687], [3.457, 9.126, 8.465], [0.493, 6.999, 6.154], [1.692, 3.982, 3.339], [3.09, 8.201, 5.887], [3.366, 10.694, 4.099], [7.197, 8.857, 2.371], [9.476, 0.505, 0.117], [0.086, 8.172, 1.979], [8.43, 5.099, 4.12], [1.847, 6.643, 3.661], [7.542, 7.399, 0.003], [4.466, 1.364, 5.594], [5.452, 2.709, 10.005], [9.963, 9.473, 3.436], [2.942, 1.98, 10.591], [0.344, 10.42, 0.663], [6.262, 1.43, 7.563], [5.78, 5.445, 9.861], [0.184, 0.652, 7.925], [0.028, 1.755, 5.017], [0.427, 5.03, 7.817], [6.443, 3.589, 3.11], [8.975, 0.994, 6.696], [6.956, 5.894, 7.008], [0.642, 11.097, 3.283], [11.588, 4.476, 5.242], [5.039, 7.544, 0.679], [4.871, 10.214, 1.894], [10.175, 4.699, 9.659], [4.068, 2.811, 1.498], [2.651, 5.387, 6.025], [3.008, 4.456, 8.8], [0.957, 5.644, 10.443], [11.469, 5.667, 1.036], [1.563, 3.294, 0.76], [2.029, 11.179, 9.591], [0.413, 0.965, 11.104], [5.699, 8.553, 6.162], [6.761, 1.581, 0.823], [4.058, 3.565, 4.324], [4.815, 8.026, 3.574], [0.791, 2.956, 9.383]]}}, "run_times": ["tight r²SCAN relaxation in our DFT code, 5 runs (100 atoms): 20 to 39 s each on 16 vCPUs (AMD EPYC).", "r²SCAN relaxations in our DFT code at a strain of each sign, 21 runs (100 atoms): 34 to 241 s each on 16 vCPUs (AMD EPYC, Intel Xeon)."]}